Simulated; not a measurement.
{"formula": "Pb15TiO17", "space_group": "Pmm2", "property": "piezoelectric response", "method": {"name": "r²SCAN+rVV10, from the Berry phases and stresses of strained cells, the Born charges and the vibrations at Γ, at 0 K, with the response to a field in r²SCAN", "program": "dft", "known_error": "In our tests of r²SCAN on three crystals like wurtzite, d₃₃ was 2 to 20% from the measured one, and a soft crystal's coefficients, or those whose electrons' and atoms' parts largely cancel, can be much further off."}, "notes": ["But for a few atoms, the crystal's cell is nearly 8 copies of a smaller one. The smaller cell's bands and phonon branches are folded into this one's zone, so a gap may be direct, or a state or mode lie at Γ, only by that folding.", "The coefficients are the independent ones of one domain, in Voigt's notation, with x along a and y in the plane of a and b. e is for a held strain, and d for a free crystal. Both change sign in the inverted crystal.", "The values leave out spin–orbit coupling.", "The remaining notes are on the crystal's structure and ground state.", "The gap in r²SCAN+rVV10 is typically 20 to 30% too narrow, by our tests."], "caution": "Some of these results are doubtful; see the notes after them.", "values": {"largest_longitudinal_e_C_per_m2": 0.29, "largest_longitudinal_d_pC_per_N": 7.6, "largest_shear_d_pC_per_N": 9.7, "size_of_hydrostatic_d_pC_per_N": 6.8, "largest_longitudinal_g_mV_m_per_N": 88.0, "largest_thickness_coupling_k2_percent": 1.6, "largest_shear_thickness_coupling_k2_percent": 1.3, "largest_clamped_film_e31f_C_per_m2": 0.1, "largest_harvesting_figure_GPa": 0.1, "e_C_per_m2": {"e15": 0.23, "e24": 0.15, "e31": 0.15, "e32": 0.08, "e33": 0.2}, "d_pC_per_N": {"d15": 9.7, "d24": 5.9, "d31": 2.9, "d32": -3.6, "d33": 7.5}, "elastic_constants_GPa": {"C11": 86.5, "C12": 74.2, "C13": 22.8, "C22": 88.0, "C23": 24.0, "C33": 29.8, "C44": 25.5, "C55": 24.1, "C66": 64.5}}, "structure": {"cell": {"a": 3.824, "b": 32.884, "c": 4.895}, "sites": [["Pb", "1a", 0, 0, 0], ["Pb", "2g", 0, 0.1264, 0], ["Pb", "2g", 0, 0.2527, 1], ["Pb", "2g", 0, 0.3792, 0.9961], ["Pb", "2h", 0.5, 0.0632, 0.5201], ["Pb", "2h", 0.5, 0.1896, 0.5202], ["Pb", "2h", 0.5, 0.3159, 0.52], ["Pb", "2h", 0.5, 0.4425, 0.4988], ["Ti", "1b", 0, 0.5, 0.9132], ["O", "1b", 0, 0.5, 0.2666], ["O", "1c", 0.5, 0, 0.7419], ["O", "1d", 0.5, 0.5, 0.7923], ["O", "2g", 0, 0.0632, 0.7782], ["O", "2g", 0, 0.1895, 0.7782], ["O", "2g", 0, 0.3159, 0.7779], ["O", "2g", 0, 0.444, 0.7815], ["O", "2h", 0.5, 0.1264, 0.742], ["O", "2h", 0.5, 0.2528, 0.742], ["O", "2h", 0.5, 0.379, 0.74]], "relaxed_in": "r²SCAN+rVV10", "starting_structure": "a calculated one from the Materials Project"}, "ground_state": {"method": "r²SCAN+rVV10", "program": "dft", "energy_above_hull_meV_per_atom": 5, "magnetic_order": "none"}, "notes_on_the_results": {"notes": ["The longitudinal e is largest in size along (x, y, z) = (0.71, 0.00, 0.70), at +0.29 C/m². Of that, −0.01 comes from the electrons with the atoms held, and +0.30 from the atoms' shifts.", "A plate's most nearly longitudinal thickness vibration has a coupling k² of up to 1.6%, with the plate's normal along c. Along it, the static permittivity with the cell held is 9.5, and the stiffness against stretching is 30 GPa. A shear thickness vibration's k² is up to 1.3%, with the normal along a. Its motion is along (x, y, z) = (0.00, 0.00, 1.00), with an e of 0.23 C/m² in size and a stiffness at zero field of 24.1 GPa. The static permittivity along that normal is 19.2.", "In a film that its substrate holds in the plane, the transverse coefficient e₃₁,f, which is the charge on its faces for a stretch in the plane, is up to 0.10 C/m² in size, with the film's normal along (x, y, z) = (0.49, 0.00, 0.87). With that normal, e₃₁,f is −0.10 C/m² for a stretch along (x, y, z) = (0.00, 1.00, 0.00), against −0.04 for one across that. Of the −0.10, +0.03 comes from the electrons with the atoms held, and −0.13 from the atoms' shifts, to which the vibration at 77 cm⁻¹ (86% Pb, by kinetic energy) gives −0.07. The harvesting figure e₃₁,f²/ε is up to 0.10 GPa, with the normal along (x, y, z) = (0.40, 0.00, 0.92), where the film's relative permittivity is 11.2.", "In size, the largest longitudinal d is 7.6 pC/N, along (x, y, z) = (0.40, 0.00, 0.92). The largest voltage coefficient g of a plate with electrodes on its faces, which is d over the free crystal's permittivity, both along its normal, is 88.0 mV m/N, along c. The largest shear coefficient of any cut is 9.7 pC/N in size, with the field along a, and the shear in a plane that contains the field. The hydrostatic coefficient, which is the polarisation that an equal pressure on all sides gives, is 6.8 pC/N in size. For a field along the polar axis, in whichever sense gives the larger result, the least of the three principal strain coefficients is −3.6 pC/N.", "The lowest vibration at Γ, at 17 cm⁻¹, is too near zero to tell whether the crystal would distort."]}, "run_times": {"this_property": ["r²SCAN+rVV10 finite-difference Γ-point phonons with their ground state (33 atoms, 36 k-points): 18 min on 16 vCPUs (AMD EPYC).", "r²SCAN DFPT permittivity and Born charges with their ground state (33 atoms, 36 k-points, further k-points of its own for the field's response): 2.2 min on 16 vCPUs (AMD EPYC).", "r²SCAN+rVV10 single point with Berry-phase polarisation, 7 runs (33 atoms, 35 k-points): 21 to 47 s each on 16 vCPUs (Intel Xeon), summing to 3.7 min.", "Together these used 6.4 vCPU-hours."]}}